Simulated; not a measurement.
{"formula": "C11H12O5", "space_group": "P-1", "property": "effective masses", "method": {"name": "r²SCAN+rVV10 without spin–orbit coupling or phonons, as the bare bands' conductivity masses, averaged over each edge's carriers at 300 K", "program": "The DFT code and BoltzTraP2 26.3.1"}, "notes": ["A carrier's mass is the harmonic mean over directions.", "The distance to the next band is the least at one k-point, among the states within 0.1 eV of the edge.", "A density-of-states mass gives the effective density of states at 300 K, and can lie under the conductivity mass where a band isn't parabolic.", "Coordinates of k are in the reciprocal axes of the conventional cell.", "The remaining notes are on the crystal's structure and ground state.", "In a crystal of molecules, the gap in r²SCAN+rVV10 was typically 35 to 45% narrower than by G₀W₀ in our tests."], "structure": {"cell": {"a": 6.064, "b": 7.391, "c": 10.748, "alpha": 90.51, "beta": 98.35, "gamma": 92.58}, "sites": [["C", "2i", 0.0131, 0.1063, 0.3617], ["C", "2i", 0.0544, 0.7134, 0.5903], ["C", "2i", 0.0624, 0.1748, 0.7659], ["C", "2i", 0.1418, 0.9873, 0.7498], ["C", "2i", 0.1613, 0.8726, 0.8716], ["C", "2i", 0.204, 0.6541, 0.1575], ["C", "2i", 0.3076, 0.6842, 0.6015], ["C", "2i", 0.3124, 0.7233, 0.8406], ["C", "2i", 0.3784, 0.9829, 0.7146], ["C", "2i", 0.4081, 0.7798, 0.7212], ["C", "2i", 0.4441, 0.287, 0.1049], ["H", "2i", 0.0011, 0.8208, 0.8937], ["H", "2i", 0.0293, 0.3048, 0.506], ["H", "2i", 0.0196, 0.389, 0.3527], ["H", "2i", 0.0833, 0.5586, 0.1039], ["H", "2i", 0.2384, 0.9594, 0.9502], ["H", "2i", 0.2348, 0.5865, 0.8342], ["H", "2i", 0.2564, 0.6015, 0.2509], ["H", "2i", 0.3352, 0.5393, 0.6057], ["H", "2i", 0.3476, 0.6786, 0.109], ["H", "2i", 0.3757, 0.7424, 0.5213], ["H", "2i", 0.3934, 0.0392, 0.6228], ["H", "2i", 0.4965, 0.0554, 0.7862], ["O", "2i", 0.1066, 0.8264, 0.1676], ["O", "2i", 0.1375, 0.3096, 0.7207], ["O", "2i", 0.181, 0.0364, 0.4098], ["O", "2i", 0.3335, 0.306, 0.0043], ["O", "2i", 0.3654, 0.2675, 0.2172]], "relaxed_in": "r²SCAN+rVV10", "starting_structure": "a measured one from the Crystallography Open Database"}, "values": {"electron_mass_mₑ": 9.9, "electron_masses_by_direction_mₑ": {"at 2° from the normal to the bc plane": 5.1, "at 7° from [01−1]": 16, "at 28° from [011]": 22}, "electron_density_of_states_mass_mₑ": 6.4, "effective_density_of_conduction_states_at_300_K_per_cm3": 4.1e+20, "conduction_bottom_at": "Γ", "distance_to_the_next_conduction_band_eV": 0.47, "hole_mass_mₑ": 29, "hole_masses_by_direction_mₑ": {"at 22° from [1−11]": 21, "at 16° from the normal to the ac plane": 28, "at 14° from [10−1]": 49}, "hole_density_of_states_mass_mₑ": 15, "effective_density_of_valence_states_at_300_K_per_cm3": 1.5e+21, "valence_top_at": "zone-boundary point k = (0, 0, 0.5)", "distance_to_the_next_valence_band_eV": 0.05}, "ground_state": {"method": "r²SCAN+rVV10", "program": "dft", "energy_above_hull_meV_per_atom": 231, "magnetic_order": "none"}, "notes_on_the_results": {"on_the_method": {"known_error": "We have no test on crystals of molecules or on bands as narrow as its electrons' and holes', whose masses depend strongly on the functional, and whose real carriers often hop as small polarons."}}, "run_times": {"this_property": ["r²SCAN+rVV10 single point with band energies, 5 runs (56 atoms, 24 k-points): from 8 s (bands at 1 k-point) to 47 s (bands at 320 k-points) on 16 vCPUs, summing to 2.2 min.", "BoltzTraP2, band interpolation and Boltzmann transport (56 atoms, 3 bands, 226 irreducible k-points): 2 s on 4 vCPUs (AMD EPYC).", "Together these used 35 vCPU-minutes."]}}